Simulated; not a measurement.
{"formula": "MgGa2Se4", "space_group": "R-3m", "property": "lattice thermal conductivity", "of": {"temperature_K": 300}, "method": {"name": "the phonons' Boltzmann equation with three-phonon, four-phonon and isotope scattering, and wave-like tunnelling between branches, on forces from r²SCAN+rVV10", "program": "The DFT code, phono3py 4.13 and FourPhonon 1.3, with our own scripts for the force constants", "known_error": "In our test of r²SCAN+rVV10 near 300 K on 14 crystals of layers or chains, and none of molecules, it was typically a factor of 1.4 from the measured value, and mostly too high."}, "notes": ["The crystal is taken as perfectly ordered, and any mixing of its elements on one kind of site, as in a solid solution, would usually lower the conductivity, and greatly if their masses differ widely.", "The conductivity is a mean over directions, for the perfect lattice as it is at 0 K, whether or not that survives to this temperature.", "The force constants were fitted to the forces in 114 randomly displaced supercells, with Born charges found by perturbation theory with r²SCAN.", "Across weak bonds the value is the least sure: in three layered crystals, other random supercells moved it by 11 to 24%, and the ratio of the best direction to the worst by up to 37%.", "The strongest bonds set the cubic forces' share, which says little of a loosely held atom.", "The carriers' medians are weighted by the heat that each mode carries, and that of the free path needn't be the product of the other two. These medians follow whichever modes still carry the heat, so more scattering can raise them.", "The carriers' speed along a direction is only its part that way, and the figures that name no direction are of the mean.", "Branches are counted from the lowest at each wavevector.", "The phonons' mesh has 1,521 wavevectors, and a listed mode's share of the heat is that of all its equivalent wavevectors together. The modes nearest Γ also stand for the longer waves that the mesh misses, so their shares, and those of the lowest frequencies, depend on the mesh.", "Tunnelling between branches is in the conductivity, and is left out of the shares of the heat and of the medians.", "The grains' walls are taken to scatter every phonon. The values by axis within one grain include tunnelling.", "An element's sites are numbered in the order in which the structure lists them.", "Wavevectors q are in the reciprocal axes of the conventional cell."], "caution": "The crystal's structure or ground state is in some doubt; see the notes after the results.", "values": {"conductivity_W_per_m_K": 8.7, "conductivity_by_axis_W_per_m_K": {"a": 12, "b": 12, "c": 1.9}, "isotopically_pure_conductivity_W_per_m_K": 9.0, "conductivity_in_100_nm_grains_W_per_m_K": 5.3, "conductivity_by_axis_within_one_100_nm_grain_W_per_m_K": {"a": 7.7, "b": 7.7, "c": 0.7}, "frequency_below_which_heat_is_carried_in_100_nm_grains_cm-1": {"50%": 67, "90%": 111}, "percent_of_heat_by_the_lowest_three_branches_in_100_nm_grains": 46, "lattice_thermal_diffusivity_mm2_per_s": 5.4, "isochoric_heat_capacity_MJ_per_m3_K": 1.62, "heat_carriers": {"median_free_path_nm": 43, "median_speed_km_per_s": 2.1, "median_lifetime_ps": 17, "percent_of_heat_capacity_that_carries_half_the_heat": 3.0}, "heat_carriers_along_the_best_direction": {"median_speed_km_per_s": 1.7, "median_lifetime_ps": 16, "percent_of_heat_capacity_that_carries_half_the_heat": 2.2}, "heat_carriers_along_the_worst_direction": {"median_speed_km_per_s": 1.6, "median_lifetime_ps": 110, "percent_of_heat_capacity_that_carries_half_the_heat": 0.07}, "frequency_below_which_heat_is_carried_cm-1": {"50%": 55, "90%": 99}, "percent_of_heat_by_frequency_cm-1": {"0 to 20": 13, "20 to 40": 24, "40 to 60": 17, "60 to 80": 21, "80 to 100": 15, "100 to 120": 5, "over 120": 5}, "percent_of_heat_by_branch": {"1": 20, "2": 17, "3": 21, "4": 9, "5": 9, "6": 8, "7 to 21": 16}, "modes_that_carry_the_most_heat": [{"branch": 3, "at": "q = (1/13, 0, 0)", "equivalent_wavevectors": 6, "frequency_cm-1": 34, "speed_km_per_s": 4.2, "lifetime_ps": 51, "percent_of_heat": 2.3}, {"branch": 3, "at": "q = (1/13, 0, 1/3)", "equivalent_wavevectors": 6, "frequency_cm-1": 34, "speed_km_per_s": 4.2, "lifetime_ps": 52, "percent_of_heat": 2.0}, {"branch": 3, "at": "q = (0, 1/13, 1/3)", "equivalent_wavevectors": 6, "frequency_cm-1": 34, "speed_km_per_s": 4.1, "lifetime_ps": 49, "percent_of_heat": 1.9}, {"branch": 1, "at": "q = (1/13, 0, 0)", "equivalent_wavevectors": 6, "frequency_cm-1": 13, "speed_km_per_s": 2.1, "lifetime_ps": 150, "percent_of_heat": 1.8}, {"branch": 3, "at": "q = (0, 0, 1/3)", "equivalent_wavevectors": 2, "frequency_cm-1": 9, "speed_km_per_s": 3.1, "lifetime_ps": 650, "percent_of_heat": 1.6}, {"branch": 3, "at": "q = (1/13, 0, 2/3)", "equivalent_wavevectors": 6, "frequency_cm-1": 35, "speed_km_per_s": 4.0, "lifetime_ps": 52, "percent_of_heat": 1.4}, {"branch": 2, "at": "q = (1/13, 0, 0)", "equivalent_wavevectors": 6, "frequency_cm-1": 19, "speed_km_per_s": 2.3, "lifetime_ps": 98, "percent_of_heat": 1.3}, {"branch": 3, "at": "q = (0, 1/13, 2/3)", "equivalent_wavevectors": 6, "frequency_cm-1": 35, "speed_km_per_s": 3.9, "lifetime_ps": 47, "percent_of_heat": 1.2}], "heat_capacity_weighted_anharmonic_linewidth_percent_of_frequency": 1.2, "cubic_forces_at_classical_thermal_displacements_percent_of_harmonic": 19, "four_phonon_percent_of_heat_carrying_phonons_scattering": 10, "tunnelling_percent_of_conductivity": 1}, "structure": {"cell": {"a": 3.885, "c": 38.583}, "sites": [["Mg", "3a", 0, 0, 0], ["Ga", "6c", 0, 0, 0.237], ["Se", "6c", 0, 0, 0.1243], ["Se", "6c", 0, 0, 0.2968]], "relaxed_in": "r²SCAN+rVV10", "starting_structure": "a calculated one from the Alexandria database"}, "ground_state": {"method": "r²SCAN+rVV10", "program": "dft", "energy_above_hull_meV_per_atom": 11, "magnetic_order": "none"}, "notes_on_the_results": {"notes": ["The conductivity would be 12% higher without four-phonon scattering, and 8% lower in the relaxation-time approximation.", "Our own correction for the longest sound waves, which phono3py's mesh samples poorly, gives 6% of the conductivity.", "By the fitted force constants, the lowest optical mode at Γ is 36 cm⁻¹, moving the atoms mostly perpendicular to c, with 52% of its kinetic energy on Se (51% on Se1) and 48% on Ga; and the lowest mode of the waves that double the cell, at q = (0, 0, 3/2), is 16 cm⁻¹, moving the atoms mostly perpendicular to c, with 68% of its kinetic energy on Se (40% on Se2 and 28% on Se1) and 25% on Ga. Under 40 cm⁻¹ the fit can be off by tens of cm⁻¹, and can hide a weak instability. A mode can be low because its atoms are heavy, so these shares needn't show which atom is held most loosely.", "A separate calculation of its harmonic spectrum, by frozen waves, found no imaginary mode at its own wavevectors.", "The remaining notes are on the crystal's structure and ground state.", "The crystal lies 11 meV per atom above another structure of this formula, one built by analogy with a form of ZnGa₂Se₄, in space group I-4.", "At its size, the gap in r²SCAN+rVV10 is typically 20 to 40% too narrow, by our tests, and can be under half the real one."]}, "run_times": {"this_property": ["Drawing of randomly displaced supercells: 1 s on 4 vCPUs (AMD EPYC).", "r²SCAN+rVV10 single point, 104 runs: from 7 s (35 atoms, 10 k-points) to 27 s (35 atoms, 24 k-points) on 16 vCPUs, summing to 21 min.", "r²SCAN+rVV10 single point, 14 runs (21 atoms, 18 k-points): 19 to 25 s each on 4 vCPUs (AMD EPYC), summing to 5.3 min.", "r²SCAN DFPT permittivity and Born charges with their ground state (7 atoms, 256 k-points, 800-point k-mesh for the density and further k-points of its own for the field's response): 41 s on 16 vCPUs (AMD EPYC).", "phono3py and FourPhonon, phonon Boltzmann transport with three-phonon scattering and randomly sampled four-phonon processes, after a fit of force constants to given forces (7 atoms, 1,521 three-phonon q-points): 4.1 min on 16 vCPUs (AMD EPYC).", "Together these used 7.2 vCPU-hours."]}}